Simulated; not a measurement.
{"formula": "C12H18CdN2O6", "space_group": "C2/c", "property": "Bader charges", "method": {"name": "r²SCAN+rVV10, with Bader's analysis of the density", "program": "our DFT code", "known_error": "In our tests on over 100 crystals, our DFT code's and VASP's mean charges of an element differed by 0.01 e in the median, and by about 0.3 e at most, in perchlorates, where our DFT code's match a calculation with all the electrons."}, "notes": ["Sites are numbered by element in the order of the structure's list, and are given only where an element's atoms differ by 0.05 e or more.", "A Bader charge is not an oxidation state: in a salt it's usually smaller, and in an alloy it also counts how the atoms share the space.", "Our own script averages the atoms' charges, and gives any maximum of the density on a bond between two like atoms of a non-metal or metalloid to those atoms.", "The remaining notes are on the crystal's structure and ground state.", "The gap in r²SCAN+rVV10 is typically 20 to 30% too narrow, by our tests."], "caution": "The crystal's structure or ground state is in some doubt; see the notes after the results.", "structure": {"cell": {"a": 10.963, "b": 13.741, "c": 9.678, "beta": 115.29}, "sites": [["N", "8f", 0.055, 0.1794, 0.4008], ["H", "8f", 0.0426, 0.5105, 0.3921], ["H", "8f", 0.0548, 0.3486, 0.5244], ["H", "8f", 0.1091, 0.4442, 0.1905], ["H", "8f", 0.1086, 0.2352, 0.8728], ["H", "8f", 0.1228, 0.1099, 0.5848], ["H", "8f", 0.1798, 0.3661, 0.4609], ["H", "8f", 0.137, 0.387, 0.7659], ["H", "8f", 0.154, 0.322, 0.021], ["H", "8f", 0.2232, 0.1824, 0.2098], ["Cd", "4e", 0, 0.0376, 0.25], ["C", "8f", 0.0034, 0.4448, 0.173], ["C", "8f", 0.0327, 0.2632, 0.3345], ["C", "8f", 0.0707, 0.3568, 0.4212], ["C", "8f", 0.1842, 0.0624, 0.0569], ["C", "8f", 0.1908, 0.2816, 0.9489], ["C", "8f", 0.2277, 0.3537, 0.8538], ["O", "8f", 0.1157, 0.1811, 0.5566], ["O", "8f", 0.1416, 0.0034, 0.1279], ["O", "8f", 0.1622, 0.0529, 0.9193]], "relaxed_in": "r²SCAN+rVV10", "starting_structure": "a measured one from the Crystallography Open Database"}, "values": {"mean_charges_e": {"N": -0.68, "H": 0.1, "Cd": 1.38, "C": 0.4, "O": -1.1}, "charges_of_unlike_sites_e": {"H1": 0.01, "H2": 0.05, "H3": 0.03, "H4": 0.02, "H5": 0.65, "H6": 0.06, "H7": 0.03, "H8": 0.0, "H9": 0.04, "C1": 0.01, "C2": 0.65, "C3": 0.01, "C4": 1.69, "C5": 0.04, "C6": 0.0, "O1": -0.76, "O2": -1.28, "O3": -1.25}, "mean_basin_volumes_Å3": {"N": 11.8, "H": 5.7, "Cd": 15.4, "C": 7.6, "O": 15.7}}, "ground_state": {"method": "r²SCAN+rVV10", "program": "our DFT code", "energy_above_hull_meV_per_atom": 200, "magnetic_order": "none"}, "notes_on_the_results": {"notes": ["The remaining notes are on the crystal's structure and ground state.", "Its volume ends 6% smaller than in the measured structure from which it began."]}, "run_times": {"this_property": ["Our DFT code, r²SCAN+rVV10 single point with Bader charges (78 atoms, 84 k-points): 47 s on 16 vCPUs (AMD EPYC)."]}}